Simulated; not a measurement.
{"formula": "CaLaInSn", "space_group": "Pmmm", "property": "relaxed structure and formation energy", "method": {"name": "r²SCAN", "program": "dft", "known_error": "On alloys and other crystals with few anions or none in our tests, it missed measured formation enthalpies by 0.05 eV per atom and volumes by 1.5% on average. Its competing phases and elements may have used any of our builds. Put on one zero, their energies agreed within 0.13 meV per atom in nine of ten, but about one magnetic run in fifty ended in another state."}, "notes": ["A learned potential took the relaxation's first steps, and DFT finished it. No distortion of lower symmetry was looked for, except any that an order of spins or orbitals brings, so the crystal may be unstable against one.", "The values with spin–orbit coupling rest on a further run, with no atom moved. All the others leave it out.", "The hull is built from a list of measured and predicted phases of these elements, in the same method. Most of those were relaxed by a learned potential and then loosely by DFT, which in a few left the potential's cell as it was.", "The states at the Fermi level are averaged over about 0.1 eV.", "Our list of phases has no other structure of this formula, so none was compared.", "r²SCAN puts grey tin, the reference for Sn, about 0.1 eV per atom too far below white tin, the metal (against the real difference in Mehl et al., arXiv:2010.07168). So a metal's formation energy can be about 0.1 eV too high for each Sn atom, as our fit to measured intermetallics also finds, with a wide scatter. That changes its energy above the hull only where elemental Sn is a competing phase."], "values": {"formation_energy_eV_per_atom": -0.696, "energy_above_hull_meV_per_atom": 94, "cohesive_energy_eV_per_atom": 3.61, "band_gap_eV": 0.0, "states_at_fermi_level_per_eV_per_atom": 0.42, "unenhanced_sommerfeld_coefficient_mJ_per_K2_per_mol_of_atoms": 0.99, "density_g_per_cm3": 5.81, "volume_Å3_per_atom": 29.5, "magnetic_order": "none", "formation_energy_with_spin_orbit_eV_per_atom": -0.701, "band_gap_with_spin_orbit_eV": 0.0, "states_at_fermi_level_with_spin_orbit_per_eV_per_atom": 0.41, "dimensions_of_bonding": 3, "is_polar": false, "nearest_neighbours_Å": {"Ca–In": 3.4, "La–Sn": 3.4}, "neighbours": {"Ca": "4 In at 3.40 Å, 4 Sn at 3.42 Å and 4 La at 3.60 Å [cuboctahedron]", "La": "4 Sn at 3.40 Å, 4 In at 3.42 Å and 4 Ca at 3.60 Å", "In": "4 Ca at 3.40 Å, 4 La at 3.42 Å and 4 Sn at 3.60 Å [cuboctahedron]", "Sn": "4 La at 3.40 Å, 4 Ca at 3.42 Å and 4 In at 3.60 Å [cuboctahedron]"}, "lowest_mixture_of_other_formulas": [{"formula": "Ca3La2Sn4", "space_group": "P2_1/c", "share_of_atoms": 0.45, "formation_energy_eV_per_atom": -0.892, "structure_is_by_analogy": true}, {"formula": "La3In5", "space_group": "Cmcm", "share_of_atoms": 0.4, "formation_energy_eV_per_atom": -0.686, "structure_is_by_analogy": true}, {"formula": "Ca2Sn", "space_group": "Pnma", "share_of_atoms": 0.15, "formation_energy_eV_per_atom": -0.766, "structure_is_from": "the Materials Project"}], "energy_above_that_mixture_meV_per_atom": 94}, "structure": {"cell": {"a": 4.546, "b": 5.067, "c": 5.123}, "sites": [["Ca", "1a", 0, 0, 0], ["La", "1g", 0, 0.5, 0.5], ["In", "1f", 0.5, 0.5, 0], ["Sn", "1d", 0.5, 0, 0.5]], "relaxed_in": "r²SCAN", "before_relaxation": {"source": "a calculated one from the Alexandria database", "space_group": "Pmmm", "cell": {"a": 4.561, "b": 5.065, "c": 5.132}, "sites": [["Ca", "1a", 0, 0, 0], ["La", "1g", 0, 0.5, 0.5], ["In", "1f", 0.5, 0.5, 0], ["Sn", "1d", 0.5, 0, 0.5]]}}, "notes_on_the_results": {"notes": ["The formation energy is relative to fcc Ca, double hcp La, tetragonal In and grey Sn.", "No lower state came from starting with parallel or opposed spins."]}, "run_times": {"relaxation_and_ground_state": ["The learned potential PET-MAD, first guess at the structure, which DFT may not use (4 atoms): 11 s on 4 vCPUs (AMD EPYC).", "r²SCAN single point, 9 runs: from 6 s (4 atoms, 250 k-points, light settings) to 15 s (8 atoms, 128 k-points, spin-polarised, light settings) on 4 vCPUs (AMD EPYC), summing to 96 s.", "r²SCAN relaxation (4 atoms, 336 k-points, 5 steps): 15 s on 4 vCPUs (AMD EPYC).", "r²SCAN relaxation (4 atoms, 1,782 k-points, 5 steps): 15 s on 16 vCPUs (AMD EPYC).", "r²SCAN single point with band energies (4 atoms, 420 k-points, bands at 305 k-points): 14 s on 4 vCPUs (AMD EPYC).", "r²SCAN single point with density of states (4 atoms, 1,458 k-points): 9 s on 16 vCPUs (AMD EPYC).", "r²SCAN+SOC single point with density of states (4 atoms, 1,458 k-points): 25 s on 16 vCPUs (AMD EPYC).", "Together these used 22 vCPU-minutes."]}}